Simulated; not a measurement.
{"formula": "CdS", "space_group": "F-43m", "property": "a dopant's or impurity's charge states, levels and formation energy", "of": {"defect": "Zn on Cd's site"}, "series": ["Guests on Cd's site in CdS (F-43m)", "Zn on Cd's site in different crystals"], "results": {"r²SCAN": {"method": {"name": "r²SCAN supercell at one k-point, searched from several starting structures in PBEsol, corrected for its size, and set against HSE06's band edges, with the energies of the states that are stable or nearly so from a larger supercell of 128 atoms", "program": "VASP 6.6.1 for the supercells and the alignment of the band edges, and our DFT code for the host's permittivities, gap in HSE06 and competing phases, with our own scripts for the search, the relaxations and the size correction", "known_error": "As it's run here, against 16 measured levels of s and p elements on a site (12 in Si or Ge), this method was 0.09 eV off on average, or 7% of the gap (34% at worst), where guessing mid-gap is 31% off. That passed our mark. It gave no value for 2 more. The tests of the method as it's run here weren't blind: the calculation, and our rules for which values count, were refined after results on those cases had been seen, though nothing was fitted to them. Formation energies were checked only for 8 interstitial 3d metals in Si, and were 0.43 eV (16%) from measured ones on average, and mostly too low.", "formation_energies": "They are VASP's, all raised by 0.04 eV, which is our DFT code's difference from it on single points at a charge of 0, each with its own elements. That is because VASP's PAW files here are lighter."}, "values": {"host_band_gap_in_HSE06_eV": 2.11, "stable_charges": [0], "transition_levels": [], "formation_energy_with_fermi_level_at_valence_band_top_eV": {"+2": 0.65, "0": 0.13}, "formation_energy_with_fermi_level_in_mid_gap_eV": 0.13, "growth_for_these_energies": {"favours_the_defect": "most", "chemical_potentials_from_elements_at_0_K_eV": {"Zn": -1.97, "Cd": -1.61}, "in_equilibrium_with": ["solid ZnS from the Materials Project"]}}, "bader_charges": {"method": "Bader's partition of r²SCAN's density in our DFT code, on VASP's structures and spins, in units of e. They are usually much smaller than formal charges.", "by_the_cell's_charge": {"0": {"guest": 0.98, "atom_that_it_replaces": 0.94, "nearest_neighbours": [{"element": "S", "count": 4, "mean_charge": -0.95, "in_the_perfect_crystal": -0.94}]}}}, "second_code": {"method": "Our DFT code repeated the stable states in r²SCAN as single points on VASP's structures and spins, with its own PAW files and its own energies of the elements. It then searched each for a lower electronic state, with the spin free and the atoms held. The structures, the band edges, any change in a larger supercell and any hydrogen-like estimate are taken from the first calculation, so those aren't checked.", "formation_energy_from_the_elements_in_mid_gap": {"VASP_eV": -0.26, "dft_eV": -0.23, "difference_as_percent": 13.8}, "search_by_charge": {"0": "It found no state more than 0.05 eV lower."}}}, "HSE06": {"method": {"name": "HSE06 supercell at one k-point, with the atoms relaxed from where r²SCAN left them after a search in PBEsol, and corrected for its size, with r²SCAN's changes of energy in a larger supercell of 128 atoms", "program": "Our DFT code, after the semilocal runs in VASP 6.6.1, with our own scripts for the search, the relaxations and the size correction", "known_error": "As it's run here, against 18 measured levels of s and p elements on a site (13 in Si or Ge), this method was 0.08 eV off on average, or 9% of the gap (36% at worst), and mostly too high, where guessing mid-gap is 32% off. That passed our mark. The tests of the method as it's run here weren't blind: the calculation, and our rules for which values count, were refined after results on those cases had been seen, though nothing was fitted to them."}, "values": {"host_band_gap_eV": 2.11, "stable_charges": [0], "transition_levels": []}}, "DD-RSH-CAM": {"method": {"name": "DD-RSH-CAM supercell at one k-point, with the atoms relaxed from where r²SCAN left them after a search in PBEsol, and corrected for its size, with r²SCAN's changes of energy in a larger supercell of 128 atoms", "program": "Our DFT code, after the semilocal runs in VASP 6.6.1, with our own scripts for the search, the relaxations and the size correction", "known_error": "As it's run here, against 16 measured levels of s and p elements on a site (13 in Si or Ge), this method was 0.10 eV off on average, or 10% of the gap (42% at worst), and mostly too high, where guessing mid-gap is 31% off. That passed our mark. It gave no value for 2 more. The tests of the method as it's run here weren't blind: the calculation, and our rules for which values count, were refined after results on those cases had been seen, though nothing was fitted to them."}, "values": {"host_band_gap_eV": 2.68, "stable_charges": [2, 0], "further_charges_may_be_stable": true, "transition_levels": [{"charges": "+2/0", "above_valence_band_eV": 0.16, "below_conduction_band_eV": 2.52}]}}}, "agreement": "The functionals r²SCAN, HSE06 and DD-RSH-CAM disagree on whether this defect can turn positive (a donor level): in r²SCAN and HSE06 it is stable at a charge of 0; in DD-RSH-CAM at +2 and 0. A level counts here however deep it is, and needn't dope the crystal. Further charges may be stable in DD-RSH-CAM. No level has a value in two of them. These results aren't independent: the hybrids start from r²SCAN's structures and spins, or from each other's, and try no other charge, and r²SCAN takes HSE06's band edges.", "formation_energy_from_the_elements_in_mid_gap": {"about": "The guest comes from its element at 0 K, and any atom that it replaces returns to its own, so no compound limits their chemical potentials. The Fermi level is in the middle of HSE06's gap, and each method has its own lowest charge there. The elements have r²SCAN's structures and magnetic orders in each method, but for weak moments and moves worth under 0.05 eV, and any change that r²SCAN found in a larger supercell is added in each. Unless it's noted otherwise, the r²SCAN and rev-vdW-DF2 values are VASP's, shifted by our DFT code's difference from it on single points in r²SCAN. The HSE06 value comes from the same code and supercells as its levels, with no dispersion forces. The rev-vdW-DF2 value comes from single points in VASP on r²SCAN's structures and spins, at each charge within 0.5 eV of the lowest in r²SCAN. HSE06's and rev-vdW-DF2's formation energies haven't been checked against measurements.", "r²SCAN": {"program": "VASP, shifted towards our DFT code", "charge": 0, "energy_eV": -0.23}, "HSE06": {"program": "our DFT code", "charge": 0, "energy_eV": -0.31, "by_charge_with_fermi_level_at_valence_band_top_eV": {"0": -0.31}}, "rev-vdW-DF2": {"program": "VASP, shifted towards our DFT code", "charge": 0, "energy_eV": -0.31}, "agreement": {"on_the_sign": "they agree", "spread_eV": 0.08, "spread_as_percent_of_the_mean_size": 28}}, "explaining_quantities": {"about": "These are for the first supercell, and the charges that came out stable, except those whose energy is only an estimate. Each functional relaxes from the last one's structure, and stops once it's predicted to gain under 8 meV more (16 in r²SCAN, after its first step), so distances may be a few hundredths of an Å off its own minimum, or still the last one's. One k-point can split bonds that should be equal, by as much as 6% for a soft centre in a narrow gap, and so a splitting of that size doesn't show a real distortion. A guest's move off its site may be false too. Orbitals are Kohn–Sham ones at the supercell's one k-point, which misses the band edges, and count from that functional's own valence-band top with no correction for the cell's charge, so they aren't transition levels. The nearest atoms needn't all be bonded.", "host_band_edges_on_r²SCAN's_structure_with_the_mean_potentials_aligned": {"r²SCAN": {"valence_band_top_eV": 0.0, "conduction_band_bottom_eV": 1.53}, "HSE06": {"valence_band_top_eV": -0.39, "conduction_band_bottom_eV": 1.72}}, "host_static_permittivity_in_r²SCAN_principal_values": [9.1, 9.1, 9.1], "r²SCAN": {"moments_and_shares": "within VASP's atomic spheres", "nearest_atoms_of_the_replaced_atom_Å": {"S": [2.54, 2.54, 2.55, 2.55]}, "by_charge": {"0": {"no_atom_moved_in_this_functional": true, "nearest_atoms_Å": {"S": [2.38, 2.38, 2.39, 2.39]}, "guest_off_its_site_Å": 0.01, "largest_move_of_a_host_atom_Å": 0.16, "the_cell's_moment_μB": 0, "highest_filled_orbital": {"eV": -0.08, "percent_on_the_guest": 1}, "lowest_empty_orbital": {"eV": 2.4, "percent_on_the_guest": 2}}}}, "HSE06": {"moments_and_shares": "Hirshfeld's and Voronoi's, in our DFT code", "nearest_atoms_of_the_replaced_atom_Å": {"S": [2.54, 2.54, 2.55, 2.55]}, "by_charge": {"0": {"no_atom_moved_in_this_functional": true, "nearest_atoms_Å": {"S": [2.38, 2.38, 2.39, 2.39]}, "guest_off_its_site_Å": 0.01, "largest_move_of_a_host_atom_Å": 0.16, "the_cell's_moment_μB": 0, "highest_filled_orbital": {"eV": -0.1, "percent_on_the_guest": 0}, "lowest_empty_orbital": {"eV": 3.01, "percent_on_the_guest": 2}}}}, "DD-RSH-CAM": {"moments_and_shares": "Hirshfeld's and Voronoi's, in our DFT code", "nearest_atoms_of_the_replaced_atom_Å": {"S": [2.54, 2.54, 2.55, 2.55]}, "by_charge": {"+2": {"nearest_atoms_Å": {"S": [2.29, 2.29, 2.44, 2.49]}, "guest_off_its_site_Å": 0.54, "largest_move_of_a_host_atom_Å": 1.07, "the_cell's_moment_μB": 0, "highest_filled_orbital": {"eV": -0.18, "percent_on_the_guest": 0}, "lowest_empty_orbital": {"eV": 3.09, "percent_on_the_guest": 1}}, "0": {"nearest_atoms_Å": {"S": [2.4, 2.4, 2.41, 2.41]}, "guest_off_its_site_Å": 0.0, "largest_move_of_a_host_atom_Å": 0.14, "the_cell's_moment_μB": 0, "highest_filled_orbital": {"eV": -0.11, "percent_on_the_guest": 0}, "lowest_empty_orbital": {"eV": 3.63, "percent_on_the_guest": 2}}}}}, "structure": {"host": {"relaxed_in": "r²SCAN", "relaxed_by": "our DFT code", "cell": {"a": 5.878}, "sites": [["Cd", "4a", 0, 0, 0], ["S", "4c", 0.25, 0.25, 0.25]], "starting_structure": "a measured one from the Crystallography Open Database"}, "defect_in_r²SCAN": {"supercell_vectors_Å": [[-8.816, 0.0, 8.816], [0.0, 8.816, 8.816], [-8.816, 8.816, 0.0]], "the_16_nearest_atoms_from_the_guest_by_charge_Å": {"0": [["S", 1.37, 1.38, 1.37], ["S", -1.38, 1.37, -1.37], ["S", 1.38, -1.38, -1.38], ["S", -1.38, -1.38, 1.38], ["Cd", 2.9, 0.01, 2.91], ["Cd", 2.91, -2.91, -0.01], ["Cd", 0.0, -2.91, -2.91], ["Cd", 2.9, 2.92, -0.01], ["Cd", -2.92, -2.91, 0.01], ["Cd", -2.91, 0.0, 2.91], ["Cd", 0.0, -2.91, 2.91], ["Cd", -0.02, 2.91, -2.91], ["Cd", 2.91, 0.0, -2.92], ["Cd", -2.92, 0.02, -2.91], ["Cd", 0.0, 2.92, 2.91], ["Cd", -2.93, 2.92, 0.0]]}}}, "notes": {"on all the methods": ["Charges from +2 to −2 were calculated, in a supercell of 54 atoms whose images lie 12.5 Å apart. There, at one mean-value k-point, away from Γ, VASP relaxed 22 defect structures with PBEsol, and then, with r²SCAN, the best at each charge that the defect held. A relaxation stops, often at its first step in the second functional, once it is predicted to gain under 4 meV more in the first or 8 meV in the second (16 after its first step), and that gain is counted. One that runs out of steps may have up to 50 meV left. The size correction (after Kumagai and Oba) uses a static permittivity of 9.1. Of the structures in PBEsol, 4 began from random distortions, at a charge of 0. Where PBEsol left other forms near the best there, the lowest few were relaxed in r²SCAN too. Last, one in PBEsol began from the best structure of a nearby charge. That stage found no clearly lower state that is counted.", "An electron that might trap itself beside it wasn't sought.", "Only the nearest neighbours are listed, so longer bonds may be left out.", "Every value leaves out spin–orbit coupling, which in r²SCAN narrows the host's gap by 0.02 eV (1%).", "The host was relaxed with its symmetry kept. On a coarser k-mesh that both codes took, VASP's gap with the supercell's PAW files differs from our DFT code's in HSE06 by −0.006 eV (−0.3%), and in DD-RSH-CAM by +0.008 eV (+0.3%).", "DD-RSH-CAM's share of exact exchange comes from the electronic permittivity in r²SCAN, and wasn't made self-consistent. Fitted to the screening in the random-phase approximation on r²SCAN's bands, its inverse range is 1.23 Å⁻¹.", "The search can still miss a lower structure. In 91 settled defects of a random sample, twelve further random starting structures at each charge that they held lowered the least energy at some Fermi level by over 0.1 eV in 11, in r²SCAN's first supercell. The median of those falls was 0.4 eV (17% of the gap), and the largest 1.9 eV. Counting unstable charges too, 27 of 424 states fell by over 0.1 eV. This record's values include no such further random structures.", "To scale any error here, 0.1 eV is 4.7% of this crystal's gap in HSE06. The tests and other runs of ours that the methods' notes cite mostly used earlier builds of the programs."], "on r²SCAN": ["Aligned by the mean electrostatic potential, HSE06's valence-band top lies 0.39 eV below r²SCAN's, and its conduction-band bottom 0.19 eV above r²SCAN's, whose gap is 1.53 eV with the supercell's settings. Unless it is said below, a deep level stays put while those edges move, so its depth changes by that edge's shift.", "With r²SCAN, VASP also relaxed the states that are stable or nearly so in a larger supercell, of 128 atoms whose images lie 16.6 Å apart, and corrected them likewise. That changed their energies by −0.03 eV at 0. The results include those changes, while the structures are the first cell's. Any other charge takes the change of the nearest one that was repeated. Counting from the valence-band top, the first cell alone gave no level in the gap.", "The defect is neutral at every Fermi level, with no level in the gap. No positive state was found to be stable in the gap (though the crossing (+2/0) lies only 0.26 eV inside the valence band).", "At a charge of 0, it has 4 S at 2.39 Å, where Cd had 4 S at 2.55 Å.", "At a charge of +2 it or the atoms near it can rearrange, but the best such structure that was found misses being stable by 0.53 eV where it comes nearest: it has 4 S at 2.26 to 2.47 Å, where Cd had 4 S at 2.55 Å, and lies 0.5 Å off the site, and 2 S atoms have moved 1.0 to 1.1 Å off their sites, and two S have formed a bond of 2.12 Å.", "The chemical potentials rest on energies at 0 K in r²SCAN, by our DFT code, of the elements, the host and any competing phases, each relaxed within its symmetry and searched for lower magnetic states in small cells. Those phases were picked from lists of known and predicted crystals by earlier calculations and learned potentials' estimates, so one may have been missed. Unmeasured cells that seem to be only the host with a little of the guest weren't counted.", "The formation energy depends only on the difference between the two chemical potentials, and other pairs may give the same."], "on HSE06": ["Our DFT code then relaxed the perfect cell and two of the defect's structures in HSE06, on the same lattice. The perfect cell's atoms hardly moved. The valence-band top is the perfect cell's highest level, moved by HSE06's step from its k-point to the true top, and the gap of 2.1 eV is HSE06's by our DFT code.", "At each structure's end our DFT code searched for a lower electronic state, with the net spin free. The atoms were held in that search, so it can miss a state that is lower only once they have moved. For the states that count it found none more than 0.03 eV lower.", "With r²SCAN, VASP also relaxed the states that are stable or nearly so in a larger supercell, of 128 atoms whose images lie 16.6 Å apart, and corrected them likewise. That changed their energies by −0.03 eV at 0. HSE06 wasn't run in that cell, and its energies at those charges are given the same changes. Any other charge takes the change of the nearest one that was repeated.", "The defect is neutral at every Fermi level, with no level found in the gap. No positive state was found to be stable in the gap (though the crossing (+2/0) lies only 0.15 eV inside the valence band). No negative state was found to be stable in the gap.", "Counting from the valence-band top, the study from r²SCAN's energies, in the same gap, has no level in the gap.", "At a charge of 0, it has 4 S at 2.39 Å, where Cd had 4 S at 2.55 Å.", "At a charge of +2 it can rearrange, but the best such structure that was found misses being stable by 0.31 eV where it comes nearest: it has 4 S at 2.28 to 2.48 Å, where Cd had 4 S at 2.55 Å, and lies 0.5 Å off the site, and 2 S atoms have moved 1.0 to 1.1 Å off their sites, and two S have formed a bond of 2.11 Å.", "The defect's own relaxation in HSE06 gained 0.01 eV at +2 and 0.00 eV at 0."], "on DD-RSH-CAM": ["Our DFT code then relaxed the perfect cell and two of the defect's structures in DD-RSH-CAM, on the same lattice. The perfect cell's atoms hardly moved. The valence-band top is the perfect cell's highest level, moved by DD-RSH-CAM's step from its k-point to the true top, and the gap of 2.7 eV is DD-RSH-CAM's by our DFT code. DD-RSH-CAM's share of exact exchange falls from 100% at short range to 18% at long range, which is the inverse of the crystal's electronic permittivity, and is half way between at 0.4 Å.", "At each structure's end our DFT code searched for a lower electronic state, with the net spin free. The atoms were held in that search, so it can miss a state that is lower only once they have moved. For the states that count it found none more than 0.03 eV lower.", "With r²SCAN, VASP also relaxed the states that are stable or nearly so in a larger supercell, of 128 atoms whose images lie 16.6 Å apart, and corrected them likewise. That changed their energies by −0.03 eV at 0. DD-RSH-CAM wasn't run in that cell, and its energies at those charges are given the same changes. Any other charge takes the change of the nearest one that was repeated.", "As the Fermi level rises through the gap, the defect's charge goes from +2 to 0. (+2/0) lies 0.16 eV above the valence-band top and 2.52 eV below the conduction-band bottom. It takes more than one electron at once, and there the charge +1 lies at most 0.16 eV higher (which is what a free hole adds to the charge of 0), so the size of any negative U isn't known. No negative state was found to be stable in the gap.", "Counting from the valence-band top, the study from r²SCAN's energies, in HSE06's gap of 2.1 eV, has no level in the gap.", "At a charge of 0, it has 4 S at 2.40 Å, where Cd had 4 S at 2.55 Å. At a charge of +2, it has 4 S at 2.29 to 2.49 Å, where Cd had 4 S at 2.55 Å, and lies 0.5 Å off the site, and 2 S atoms have moved 1.0 to 1.1 Å off their sites, and two S have formed a bond of 2.10 Å.", "The defect's own relaxation in DD-RSH-CAM gained 0.02 eV at +2 and 0.01 eV at 0.", "That near the valence-band top, and at so high a charge, (+2/0) may not lie in the gap at all, given the error of the correction for the cell's size.", "This Zn has no valence electron left to give once the defect's charge is 0, so at +2 the further holes are on the host's atoms."]}, "run_times": ["HSE06 single point, with a search for lower states, in our DFT code (54 atoms): 286 s on 8 vCPUs (Intel Xeon).", "HSE06 relaxation, with a search for lower states, in our DFT code, 3 runs (54 atoms): 79 to 393 s each on 8 vCPUs (AMD EPYC, Intel Xeon).", "HSE06 band edges of the host in our DFT code (2 atoms): 5 s on 16 vCPUs (AMD EPYC).", "DD-RSH-CAM single point, with a search for lower states, in our DFT code (54 atoms): 252 s on 8 vCPUs (AMD EPYC).", "DD-RSH-CAM relaxation, with a search for lower states, in our DFT code, 3 runs (54 atoms): 169 to 472 s each on 8 vCPUs (AMD EPYC, Intel Xeon).", "DD-RSH-CAM band edges of the host in our DFT code (2 atoms): 7 s on 16 vCPUs (AMD EPYC).", "HSE06 single point of a reference in our DFT code, 2 runs (2 atoms): 15 to 17 s each on 8 vCPUs (AMD EPYC).", "r²SCAN single point, with a search for lower states, in our DFT code, 2 runs (54 atoms): 41 to 47 s each on 8 vCPUs (AMD EPYC).", "r²SCAN single point of a reference in our DFT code, 2 runs (2 atoms): 4 to 5 s each on 8 vCPUs (AMD EPYC)."]}